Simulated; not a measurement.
{"formula": "K3Ga2Sb2", "space_group": "Immm", "property": "electric field gradients and quadrupole couplings", "method": {"name": "r²SCAN+rVV10", "program": "dft", "known_error": "In our tests on 74 crystals, 83 quadrupole couplings of various elements lay typically 10% from the measured ones, and within 25% four times in five, though small ones can be far off."}, "notes": ["The gradients are for atoms at rest. Vzz is the tensor's principal value of largest size. A coupling is the size of eQVzz/h, for the isotope's tabulated quadrupole moment Q (Stone, IAEA, INDC(NDS)-0833, 2021). A site's number counts its element's sites in the structure's order.", "Spin–orbit coupling is left out, which can move the gradients at and beside Sb. In our tests it moved some heavy elements' by next to nothing, and Bi's in Bi₂Se₃ by over half."], "caution": "Some of these results are doubtful; see the notes after them.", "values": {"sites": {"K1": {"Vzz_1e21_V_per_m2": 0.72, "asymmetry": 0.02, "isotope": "39K", "quadrupole_coupling_size_MHz": 1.05, "highest_NQR_line_MHz": 0.524}, "K2": {"Vzz_1e21_V_per_m2": 0.29, "asymmetry": 1.0, "isotope": "39K", "quadrupole_coupling_size_MHz": 0.42, "highest_NQR_line_MHz": 0.243}, "Ga": {"Vzz_1e21_V_per_m2": 7.72, "asymmetry": 0.78, "isotope": "69Ga", "quadrupole_coupling_size_MHz": 31.9, "highest_NQR_line_MHz": 17.5}, "Sb": {"Vzz_1e21_V_per_m2": 15.4, "asymmetry": 0.51, "Vzz_axis": "along a", "isotope": "121Sb", "quadrupole_coupling_size_MHz": 202, "highest_NQR_line_MHz": 57.9}}}, "structure": {"cell": {"a": 4.331, "b": 5.411, "c": 20.055}, "sites": [["K", "2a", 0, 0, 0], ["K", "4j", 0.5, 0, 0.1839], ["Ga", "4i", 0, 0, 0.4405], ["Sb", "4j", 0.5, 0, 0.3657]], "relaxed_in": "r²SCAN+rVV10", "starting_structure": "a calculated one from the Alexandria database"}, "ground_state": {"method": "r²SCAN+rVV10", "program": "dft", "energy_above_hull_meV_per_atom": 0, "magnetic_order": "none"}, "notes_on_the_results": {"notes": ["By Löwdin's projections, Sb's p orbital along the axis of Vzz holds 1.09 electrons, and the two across it 1.44 each on average. These counts move charge from anions to cations, so they compare only between sites with like neighbours, and to about 0.03 electron. In our tests such counts followed large changes of a gradient, but not always those of about 10%.", "At K1, K2 and Ga, a coarser mesh of k-points may change the gradient by up to a quarter, or by 0.04 × 10²¹ V/m² where it is small.", "Where the asymmetry is near 1, Vzz's sign and axis say little."]}, "run_times": {"this_property": ["r²SCAN+rVV10 single point with electric field gradients, 2 runs (7 atoms): 19 s (1,600 k-points) and 19 s (972 k-points) on 16 vCPUs (Intel Xeon).", "r²SCAN+rVV10 single point (7 atoms, 392 k-points): 31 s on 4 vCPUs (Intel Xeon).", "Together these used 12 vCPU-minutes."]}}